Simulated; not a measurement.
{"step": "CH2C(C)CH* → CH2CC* + CH*", "face": "RuAl(110)", "about": "Part of a network of reactions for the thermal atomic layer deposition of RuAl on itself. The slab was cut from the crystal at rev-vdW-DF2's lattice (a = 2.993 Å), and is 6.3 Å thick, with its lowest 50% of atoms held and Al and Ru outermost. In rev-vdW-DF2 its surface energy is 42% above that of the lowest face that was tried, (100), at chemical potentials midway between those of the film's equilibria with its two neighbouring solids. In rev-vdW-DF2's tests of this slab with Cl, CO and an adatom, a finer k-mesh than the energies' moved an energy of adsorption by up to 0.007 eV (0.4%), a wider cell (where the site was the same) by 0.01 eV (0.6%), and more held layers by 0.05 eV (2.7%), where the percentages are of those energies' mean size. The clean slab has no moment in rev-vdW-DF2, but r²SCAN+rVV10 has a magnetic state that is 1 meV an atom lower, which isn't used.", "method": "Plane-wave PAW DFT in our DFT code. rev-vdW-DF2 made the structures and vibrations, from starts that learned potentials proposed, and r²SCAN+rVV10, optB88-vdW and RPBE are single points on those structures. optB88-vdW is close kin to rev-vdW-DF2, so their agreement shows little, and RPBE has no dispersion, so it binds large fragments too weakly. A star marks what is adsorbed. Each fragment is alone in its cell on a clean face, where a film that grows is crowded and rough. Energies are electronic, with no zero-point energy unless they say so. The slab is Al32Ru32, with its lowest 32 atoms held, in a cell of 1.01 nm² by 22.5 Å, with a dipole correction. Its k-mesh is 2×2 shifted for structures and 3×3 for energies, which are extrapolated from a Gaussian smearing of 0.2 eV. Each energy had a search for lower electronic states. rev-vdW-DF2's also tested for a magnet, and the other methods have spin only where it found one. Wavenumbers are with the slab held still, so by the reduced mass the stretch of a bond to one of its atoms is too low, by up to about half where that atom is much the lighter. Reactants and products are each at their lowest found, and apart, from runs that aren't among those timed here. Atoms count as bonded within 1.22 times the sum of their covalent radii plus 0.1 Å, and hollows of different stacking aren't told apart.", "search": "The learned potential PET-MAD began 18 scans and 40 guesses with the bonds half made, and refined the lowest, which it also tried at 24 other places. Another learned potential climbed from 32 copies of the lowest tops. DFT tried 2 of the lowest paths, and a lower one may exist. Moves between sites and conformers are taken to be faster than the step. One calculator jumped between all these structures, which is the likely cause of any warning on its trajectory's energy.", "known_errors": ["Against 15 barriers of small molecules on Ru, Rh, Ir and NiAl, derived from measurements (three are those of functionals that match molecular beams, one of them RPBE), the mean absolute error was 0.41 eV (46% of the mean size) in rev-vdW-DF2, 0.50 (55%) in r²SCAN+rVV10, 0.35 (39%) in optB88-vdW and 0.16 (18%) in RPBE. On average rev-vdW-DF2 put the 7 from the gas 0.56 eV (77%) too low, the 5 splittings on the surface 0.29 eV (31%) too low and the 3 recombinations 0.28 eV (22%) too high. In rev-vdW-DF2, 29 differences between them of over 0.2 eV (0.87 on average) were 58% off, and 86% had the right sign. So rev-vdW-DF2 missed our pass mark (0.2 eV and 25%, with differences under 50% off and 85% right in sign). RPBE met it. Trends between faces are barely tested. No measured case had a halogen, a precursor or a large ligand, or was on Mo or a silicide.", "A random 162 steps were searched again on PET-MAD alone, about three times as hard and from another seed. In rev-vdW-DF2 its top was over 0.1 eV lower (about 14% of a typical barrier) in 24, and that much higher in 11. Only 10 of the lower ones were converged saddles that lead to the products, and those were at most 0.5 eV lower.", "As a test of the program alone, VASP made r²SCAN+rVV10 single points on the same structures for 1099 steps of smaller fragments without spin. Its barriers differed from our DFT code's by a mean 0.004 eV (0.6% of their mean size), and by at most 0.03."], "outcome": "The top is a saddle that was converged on DFT's forces, with a negative curvature along its mode. DFT relaxations from its two sides gave the structures before and after it. Those could stop at 0.05 eV/Å, so either may be a shelf and no true minimum.", "top_above_the_reactants_eV": {"rev-vdW-DF2": 0.44, "r²SCAN+rVV10": 0.44, "optB88-vdW": 0.44, "RPBE": 0.48, "range": "0.04 eV, 9% of their mean size (0.00 eV without RPBE)"}, "reaction_energy_eV": {"rev-vdW-DF2": -0.52, "r²SCAN+rVV10": -0.57, "optB88-vdW": -0.52, "RPBE": -0.52, "range": "0.05 eV, 9% of their mean size (0.05 eV without RPBE)", "signs": "agree"}, "rates": {"about": "By transition-state theory, at kT/h over the highest in free energy of the top and the two sides, with no tunnelling, diffusion or count of equivalent paths. Where two fragments meet, a constant is per site, and is to be multiplied by both coverages. The adsorbate's atoms vibrate harmonically on a rigid slab, with imaginary modes and those under 50 cm⁻¹ raised to that, which understates the entropy of what is loosely bound.", "°C": [200, 300, 400], "forward": {"rev-vdW-DF2_zero_point_change_to_the_top_eV": -0.07, "rev-vdW-DF2_prefactor_over_the_top_at_300_°C_per_s": "1.1e+13", "log10_rate_constant_per_s": {"rev-vdW-DF2": [9.0, 9.8, 10.3], "r²SCAN+rVV10": [9.1, 9.8, 10.4], "optB88-vdW": [9.0, 9.8, 10.3], "RPBE": [8.6, 9.5, 10.0], "range": [0.5, 0.3, 0.4], "range_without_RPBE": [0.1, 0.0, 0.1]}}, "backward": {"rev-vdW-DF2_zero_point_change_to_the_top_eV": 0.0, "rev-vdW-DF2_prefactor_over_the_top_at_300_°C_per_s": "1.9e+12", "log10_rate_constant_per_s": {"rev-vdW-DF2": [2.0, 3.8, 5.1], "r²SCAN+rVV10": [1.5, 3.4, 4.7], "optB88-vdW": [2.0, 3.8, 5.1], "RPBE": [1.6, 3.5, 4.8], "range": [0.5, 0.4, 0.4], "range_without_RPBE": [0.5, 0.4, 0.4]}}}, "in_rev-vdW-DF2": {"apart": {"CH2C(C)CH*": "C to 2 Al and 1 Ru; C to 1 Ru (×2); C to 1 Al and 2 Ru", "CH*": "C to 2 Al and 2 Ru", "CH2CC*": "C to 2 Al and 1 Ru (×2); C to 1 Ru"}, "along_the_path": {"before": {"eV_against_the_top_on_the_structures_mesh": -0.25, "parting_C2–C3_Å": 1.57, "bonded": "C to 1 Al and 2 Ru (×2); C to 1 Al and 1 Ru; C to 1 Ru"}, "top": {"eV_against_the_top_on_the_structures_mesh": 0.0, "parting_C2–C3_Å": 2.02, "bonded": "C to 1 Al and 2 Ru (×2); C to 1 Al and 1 Ru; C to 1 Ru"}, "after": {"eV_against_the_top_on_the_structures_mesh": -0.79, "parting_C2–C3_Å": 3.72, "bonded": "C to 1 Al and 2 Ru (×2); C to 1 Ru (×2)"}}, "at_the_top": {"bonds_to_the_slab_Å": {"C1–Ru(s)": [1.88, 2.18], "C1–Al(s)": [2.24], "C2–Al(s)": [2.17], "C2–Ru(s)": [2.25], "C3–Ru(s)": [2.02, 2.15], "C3–Al(s)": [2.03], "C5–Ru(s)": [2.31]}, "own_bonds_Å": {"C1–C2": 1.38, "C3–H4": 1.1, "C2–C5": 1.42, "C5–H6": 1.1, "C5–H7": 1.09}, "bader_charge_e": -1.58, "bader_charges_e": {"C1": -0.56, "C2": -0.31, "C3": -0.75, "H4": 0.08, "C5": -0.15, "H6": 0.03, "H7": 0.07}, "work_function_eV": {"clean": 4.91, "with_it": 4.6}, "d_band_centre_of_the_bonded_atoms_when_clean_eV": -0.83, "largest_move_of_a_slab_atom_Å": 0.27, "wavenumbers_cm-1": "327i 187 224 259 316 373 439 470 543 569 582 683 863 902 1002 1084 1379 1427 2980 2992 3085", "structure_Å": "C1 0.00 0.00 1.34; C2 -1.30 -0.20 1.75; C3 -2.66 1.22 1.31; H4 -2.84 1.49 2.36; C5 -1.80 -1.44 2.23; H6 -2.88 -1.55 2.39; H7 -1.18 -2.02 2.92; Al(s) -1.45 0.69 -0.23; Ru(s) -0.68 -1.75 0.23; Ru(s) 1.17 0.66 0.03; Ru(s) -2.39 2.99 0.12; Ru(s) -4.11 0.61 0.05"}}, "run_times": ["a search for a fragment's poses with the learned potential PET-MAD (71 atoms): 272 s on 16 vCPUs (AMD EPYC).", "a search for a step's saddles with the learned potential PET-MAD (71 atoms): 211 s on 16 vCPUs (Intel Xeon).", "rev-vdW-DF2 search for a saddle and its ends in our DFT code, with the learned potential PET-MAD choosing the steps (71 atoms): 628 s on 16 vCPUs (Intel Xeon).", "rev-vdW-DF2 relaxation of a slab in our DFT code (64 atoms): 22 s on 16 vCPUs (AMD EPYC).", "rev-vdW-DF2 single point on a slab in our DFT code, with a search for lower electronic states, 3 runs (64 to 71 atoms): 40 to 566 s each on 16 vCPUs (AMD EPYC, Intel Xeon).", "r²SCAN+rVV10 single point on a slab in our DFT code, with a search for lower electronic states, 2 runs (64 to 71 atoms): 60 to 139 s each on 16 vCPUs (AMD EPYC).", "optB88-vdW single point on a slab in our DFT code, with a search for lower electronic states, 2 runs (64 to 71 atoms): 36 to 61 s each on 16 vCPUs (AMD EPYC, Intel Xeon).", "RPBE single point on a slab in our DFT code, with a search for lower electronic states, 2 runs (64 to 71 atoms): 22 to 34 s each on 16 vCPUs (Intel Xeon).", "searches for saddles and their ends with a learned potential, and not DFT (71 atoms): 7 s on one shared H100.", "rev-vdW-DF2 force constants of an adsorbate by finite differences in our DFT code, 2 runs (71 atoms): 282 to 380 s each on 16 vCPUs (AMD EPYC, Intel Xeon)."]}